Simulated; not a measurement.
{"formula": "AgAuZn", "space_group": "P6_3/mmc", "property": "optical response and colour of a metal", "method": {"name": "r²SCAN", "program": "dft", "known_error": "In our tests on 21 metals, its reflectance near 633 nm missed the measured one by 4 percentage points in the median, but by 19 to 28 in copper, TiN and AuAl₂, and in an earlier test by 38 in VN."}, "notes": ["The spectrum is that of independent particles, without local fields or spin–orbit coupling. The free electrons' damping isn't calculated, but taken as 0.1 eV. The transitions between bands are smeared by 0.1 eV, and their lifetimes, which would smooth peaks and dips, are left out.", "A reflectance is a flat surface's at normal incidence, and the colour is that of its mirror reflection in daylight. They and ε are means over polarisations. The film is free-standing and has that mean ε, and the sunlight is AM1.5G. The sphere is far smaller than the wavelength, and a value for a range is a mean over photon energy.", "r²SCAN puts the filled d bands of Ag and Au too high, so any transitions from them begin too low, in a true metal by some tenths of an eV.", "The lowest plasmon is taken as the first energy at which ε₁ rises through zero with an ε₂ under 2, or under 5 if that zero is sharp."], "caution": "The crystal's structure or ground state is in some doubt; see the notes after the results.", "values": {"unscreened_plasma_energy_of_free_electrons_eV": 8.64, "least_unscreened_plasma_energy_over_polarisations_eV": 8.04, "polarisation_of_plasmon_and_onset": "none, as they are those of the mean ε", "lowest_plasmon_eV": null, "interband_onset_eV": null, "reflectance_percent": {"450 nm": 77, "550 nm": 86, "633 nm": 86, "650 nm": 86}, "permittivity_at_633_nm": {"ε1": -22, "ε2": 9.1}, "interband_ε2": {"0.5 eV": 65, "0.75 eV": 29, "1 eV": 23, "1.25 eV": 15, "1.5 eV": 14, "2 eV": 7.5, "3 eV": 3.3, "5 eV": 3.7}, "plasmonic_quality_−ε1/ε2_at_633_nm": 2.4, "colour_CIELAB": {"L*": 94, "a*": -2, "b*": 6, "C*": 7}, "sunlight_absorbed_by_an_opaque_piece_percent": 15, "daylight_through_a_10_nm_film_percent": 36, "width_of_hyperbolic_range_eV": 0.0, "absorption_of_a_small_sphere_in_water_um2_per_um3": {"400 to 700 nm": 25, "700 to 1350 nm": 1.5}, "mean_interband_ε2_from_800_to_2500_nm": 26}, "structure": {"cell": {"a": 4.49, "c": 5.62}, "sites": [["Ag", "2a", 0, 0, 0], ["Au", "2c", "1/3", "2/3", 0.25], ["Zn", "2d", "1/3", "2/3", 0.75]], "relaxed_in": "r²SCAN", "starting_structure": "a guess, made by putting other elements into another crystal's structure, and relaxing or resizing it with learned potentials"}, "ground_state": {"method": "r²SCAN", "program": "dft", "energy_above_hull_meV_per_atom": 0, "magnetic_order": "none"}, "notes_on_the_results": {"notes": ["The free electrons' plasma energy is 8.64 eV (8.9 across c and 8.0 along c). The mean ε₁ first rises through zero at 6.79 eV, but with an ε₂ of 2.7 that is too damped to count as a plasmon. With such a loss a zero counts only if its width is under a fifth of its energy, and this one's width is 4.93 eV. The mean ε has no plasmon up to 21 eV.", "Up to 8 eV, the mean ε₂ of the transitions between bands has a local peak of 6.3 at 3.9 eV. It is already over 1 at 0.3 eV, the lowest energy that is looked at, so no onset is given.", "Between 0.5 and 5 eV, a small sphere of it in water absorbs with its most prominent peak at 3.12 eV, where its cross-section for each volume is 94 μm² per μm³ and ε is −4.1 + 3.2i for the polarisation that absorbs most. By 5 eV that cross-section has risen further, to 116. The sphere's plasmon needs ε₁ near −3.5 and a small ε₂.", "From 6.76 eV to 6.94 eV, ε₁ is negative for one polarisation and positive for another. But to count as hyperbolic it has to be larger in size than ε₂ in both, and no such range is 0.05 eV wide. Within that stretch it comes nearest at 6.81 eV, where ε is 0.08 + 2.5i across c and −0.09 + 3.0i along c.", "The remaining notes are on the crystal's structure and ground state.", "Learned potentials relaxed some other structures of this formula and put them higher, and DFT didn't calculate them, so one may still be lower."]}, "run_times": {"this_property": ["r²SCAN single point with independent-particle optics (6 atoms, 800 k-points, 30 empty bands): 14 min on 4 vCPUs (AMD EPYC)."]}}